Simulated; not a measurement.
{"material": "amorphous SiO₂/largely crystalline HfO₂ with an oxide layer of 50% Gd and 50% Zr", "family": "dipole layers between amorphous silica and largely crystalline hafnia", "design": {"dopant": "Gd", "codopant": "Zr", "share": 50}, "added_cations_1e14_per_cm2": {"Gd": 3.63, "Zr": 3.63}, "method": "Learned potentials made this structure. NEP89 quenched the two films, and PET-MAD relaxed them, and then, with every mass set to 25 u, melted the middle of the stack at 5000 K, held it at 3200 K for 4.5 ps, cooled it to 1400 K in 9 ps and then to 100 K, and relaxed it. r²SCAN in VASP at 420 eV (PAW, Γ point, dipole correction) then relaxed it for up to 12 steps, towards 0.12 eV/Å. Atoms tagged 0 stayed where the potentials put them, and those tagged 2 moved as one body. A threshold shift is the vacuum step of a blank, which is the same stack with a layer of HfO₂, less this stack's. The learned potential is poor for open 4f shells, so it melted Y in place of Gd, and only the DFT relaxation tells the two apart. There Gd is trivalent, with its 4f electrons held in the core, so their levels are left out of the gap. Our DFT code has no PAW file of Eu, Gd or Yb with 4f in the core, so VASP calculated these cells. The undoped ones are our DFT code's.", "check_against_measurements": "This method missed its check: for six elements, differences between mean shifts were 0.32 V off, where 0.25 was allowed and predicting no change gives 0.44. That supports a large change's direction, and not its size. The other quantities are unchecked. Measured with Gd alone, in other stacks: about −0.35 V from a cap of unknown dose, though +0.11 V without the gate's silicon overlayer (Caraveo-Frescas et al., Applied Physics Letters, 2012). No measured shift was compared for Zr.", "limits": "There is no silicon channel, gate metal or fixed charge, and the layer was put at the interface by hand. The potentials have no explicit long-range electrostatics. PET-MAD's energies favour large dipoles more than r²SCAN's do, so it probably exaggerates differences between layers. The slab's free faces can set its gap. The melt's height is fixed by an assumed volume for each oxide, which the added thickness mostly repeats.", "note": "This is one small glass. Its step scatters from glass to glass by 0.6 to 1.2 V, depending on the layer, so only the mean of many is a prediction. A state's shares are of its weight inside VASP's PAW spheres, and another division would give other shares.", "zero_of_the_shifts": "The blank only adds HfO₂ to HfO₂, which should shift nothing, yet its vacuum step lies 0.26 ± 0.05 V from that of the stack with no layer, for an unknown cause. So the zero of these shifts is unsure by about that much, and those from the blank were mostly more negative than the measured ones. This layer's mean shift is negative from the blank and positive from the stack with no layer, so the calculation doesn't show which way it moves a threshold.", "threshold_shift_of_all_cells_V": {"mean": -0.202, "standard_error": 0.063, "cells": 128, "mean_from_the_stack_with_no_layer": 0.063}, "r2SCAN": {"vacuum_step_hafnia_less_silica_eV": -1.968, "slab_gap_eV": 3.804, "highest_filled_state_shares": {"Si": 0.01, "O": 0.95, "Hf": 0.0, "Gd": 0.04, "Zr": 0.0}, "lowest_empty_state_shares": {"Si": 0.0, "O": 0.17, "Hf": 0.69, "Gd": 0.03, "Zr": 0.1}, "threshold_shift_V": -0.337, "largest_force_left_eV_per_angstrom": 0.104, "dopants": {"Gd": {"effective_coordination_number": 5.32, "oxygen_bond_angstrom": 2.304, "share_of_its_oxygens_on_Si": 0.52, "share_of_its_oxygens_on_Hf": 0.43}, "Zr": {"effective_coordination_number": 5.22, "oxygen_bond_angstrom": 2.102, "share_of_its_oxygens_on_Si": 0.45, "share_of_its_oxygens_on_Hf": 0.5}}, "Si_O_Si_bridges": 36, "oxygens_on_one_Si": 23, "O_O_bonds": 0}, "structure_from_the_learned_potentials": {"cell_angstrom": [10.5, 10.5, 29.0], "elements": "Si O Si Si Si O O Si O O Si O O O O O Si O Si O O O O Si O Si Si O O O O Si O O O Si Si Si O O O Si Si Si Si O Si O O O O O O Si O O Si O O O O O O O O O Si O O Si O O Hf Hf O O O O Hf O Hf O O O O O O O Hf O O O O Hf Hf O O O Hf Hf O O Hf Hf O O O Hf O O O O O O O Hf Hf O Hf O O O O O O O O Hf O Hf O Hf Hf O O Hf O Hf O Hf O Hf Hf O O O O Gd Zr Zr O O O O O O Zr Gd O O Gd Zr Gd O O O", "tags": "0001010000011000011101010110001101000011101101101010110000110100111010112122212111221112112122221221222122112211222122111122111212112112212211111111111111111111111111", "positions_angstrom": [[4.517, 4.554, 6.077], [3.075, 4.313, 6.77], [4.161, 9.939, 6.094], [6.604, 8.48, 11.366], [8.043, 7.101, 6.16], [4.241, 0.367, 10.114], [4.951, 3.144, 5.42], [3.866, 0.668, 8.575], [1.1, 3.578, 8.437], [8.564, 9.489, 8.525], [5.426, 1.963, 6.437], [9.334, 9.98, 11.134], [1.049, 2.008, 14.997], [9.339, 2.092, 8.165], [1.422, 2.11, 6.33], [8.844, 5.83, 5.563], [1.598, 0.598, 6.91], [3.987, 10.069, 12.584], [4.336, 4.693, 13.041], [7.742, 8.018, 10.326], [9.036, 8.365, 6.221], [1.073, 4.71, 16.031], [6.899, 2.22, 7.003], [7.428, 4.101, 17.787], [2.257, 0.732, 8.388], [4.215, 6.614, 10.437], [9.12, 8.914, 9.976], [7.51, 6.721, 7.657], [4.508, 1.939, 7.791], [8.569, 0.456, 6.268], [1.116, 7.056, 12.002], [1.441, 7.754, 10.622], [5.689, 4.797, 7.184], [5.298, 5.49, 14.098], [2.621, 10.382, 5.874], [6.006, 6.187, 7.956], [9.541, 4.578, 6.278], [8.461, 1.982, 6.784], [5.668, 8.29, 14.759], [5.423, 6.1, 9.48], [2.295, 9.166, 10.744], [9.264, 9.726, 7.058], [3.602, 4.629, 18.047], [7.139, 7.87, 14.065], [1.624, 3.633, 6.884], [2.891, 4.674, 13.899], [1.091, 1.398, 13.435], [5.227, 0.574, 5.622], [6.725, 7.4, 12.58], [0.638, 4.596, 6.019], [10.353, 1.846, 12.492], [5.017, 7.252, 7.235], [0.048, 8.046, 9.775], [3.787, 9.635, 11.089], [9.304, 4.631, 7.912], [4.519, 5.859, 5.086], [5.155, 7.275, 5.609], [0.322, 10.137, 7.103], [6.631, 9.987, 11.83], [4.871, 8.223, 10.837], [6.736, 7.377, 5.225], [10.108, 4.484, 12.897], [4.384, 8.617, 5.187], [4.37, 9.854, 7.733], [6.124, 0.84, 14.475], [9.713, 3.459, 10.408], [9.518, 3.266, 12.059], [8.979, 3.137, 5.762], [8.269, 9.029, 14.16], [10.008, 3.449, 8.797], [4.145, 5.66, 11.728], [8.04, 2.768, 12.576], [3.682, 2.943, 22.394], [1.713, 6.715, 19.828], [8.925, 1.532, 21.909], [3.684, 1.571, 23.868], [1.934, 4.061, 22.092], [3.35, 3.135, 17.539], [0.183, 2.947, 22.389], [5.004, 3.262, 12.67], [7.078, 9.354, 18.564], [7.517, 4.416, 16.226], [5.43, 1.533, 21.908], [3.68, 6.831, 23.839], [1.788, 8.027, 18.295], [0.825, 2.466, 17.733], [2.387, 0.011, 18.847], [1.937, 9.318, 22.08], [5.635, 6.537, 19.803], [0.027, 5.524, 19.743], [7.182, 4.392, 23.913], [0.155, 2.894, 20.282], [3.679, 4.389, 23.914], [0.185, 8.201, 22.36], [5.43, 5.539, 23.478], [8.931, 4.058, 22.097], [8.913, 3.422, 18.202], [3.688, 9.627, 23.898], [8.935, 0.277, 23.486], [0.216, 4.512, 17.827], [5.43, 4.059, 22.102], [0.184, 4.392, 23.907], [7.185, 8.198, 22.364], [10.086, 1.371, 16.441], [0.181, 6.831, 23.832], [5.428, 6.786, 21.886], [3.664, 7.702, 20.138], [8.915, 1.763, 19.782], [5.439, 9.316, 22.083], [1.934, 6.791, 21.882], [0.957, 10.298, 13.682], [7.292, 5.483, 18.891], [7.179, 1.573, 23.87], [0.186, 9.629, 23.898], [0.184, 1.572, 23.859], [0.32, 9.59, 18.676], [3.686, 8.199, 22.362], [7.179, 6.832, 23.841], [4.288, 6.794, 15.256], [3.529, 2.553, 20.256], [3.745, 8.571, 16.473], [6.243, 3.043, 17.942], [8.926, 6.788, 21.883], [7.189, 9.628, 23.904], [7.311, 2.868, 20.355], [9.226, 0.571, 18.07], [3.513, 0.131, 15.079], [1.934, 5.539, 23.471], [9.536, 6.205, 17.469], [7.18, 2.945, 22.395], [0.182, 0.404, 20.096], [8.972, 6.731, 19.465], [8.932, 5.539, 23.473], [3.928, 5.54, 16.744], [9.004, 8.47, 18.282], [5.437, 0.277, 23.487], [1.938, 1.535, 21.907], [5.392, 10.057, 15.835], [8.934, 9.316, 22.081], [1.938, 0.277, 23.484], [0.139, 8.042, 20.203], [1.768, 1.802, 19.7], [3.651, 8.972, 18.413], [4.566, 4.992, 19.278], [2.716, 7.464, 14.346], [2.484, 1.966, 12.922], [7.271, 9.367, 16.586], [8.393, 0.37, 12.831], [1.898, 9.212, 15.063], [4.353, 1.403, 13.421], [7.256, 0.367, 19.762], [0.239, 7.738, 15.144], [8.675, 1.681, 15.169], [7.287, 7.858, 20.19], [5.179, 10.442, 17.948], [7.782, 6.775, 15.075], [9.043, 7.889, 16.103], [5.524, 1.852, 19.526], [2.719, 6.878, 9.881], [2.125, 5.11, 18.625], [0.921, 5.945, 13.792], [2.609, 3.293, 15.593], [6.964, 3.103, 14.635], [0.539, 10.001, 16.569], [4.399, 2.709, 15.077], [5.514, 7.927, 18.404]]}, "structure_after_r2SCAN": {"cell_angstrom": [10.5, 10.5, 29.0], "elements": "Si O Si Si Si O O Si O O Si O O O O O Si O Si O O O O Si O Si Si O O O O Si O O O Si Si Si O O O Si Si Si Si O Si O O O O O O Si O O Si O O O O O O O O O Si O O Si O O Hf Hf O O O O Hf O Hf O O O O O O O Hf O O O O Hf Hf O O O Hf Hf O O Hf Hf O O O Hf O O O O O O O Hf Hf O Hf O O O O O O O O Hf O Hf O Hf Hf O O Hf O Hf O Hf O Hf Hf O O O O Gd Zr Zr O O O O O O Zr Gd O O Gd Zr Gd O O O", "tags": "0001010000011000011101010110001101000011101101101010110000110100111010112122212111221112112122221221222122112211222122111122111212112112212211111111111111111111111111", "positions_angstrom": [[4.517, 4.554, 6.077], [3.075, 4.313, 6.77], [4.161, 9.939, 6.094], [6.683, 8.491, 11.278], [8.043, 7.101, 6.16], [4.29, 0.405, 10.11], [4.951, 3.144, 5.42], [3.866, 0.668, 8.575], [1.1, 3.578, 8.437], [8.564, 9.489, 8.525], [5.426, 1.963, 6.437], [9.422, 10.007, 11.065], [1.2, 2.156, 14.75], [9.339, 2.092, 8.165], [1.422, 2.11, 6.33], [8.844, 5.83, 5.563], [1.598, 0.598, 6.91], [4.078, 10.061, 12.579], [4.397, 4.757, 12.965], [7.856, 7.982, 10.304], [9.036, 8.365, 6.221], [1.26, 4.876, 15.932], [6.899, 2.22, 7.003], [7.634, 4.398, 17.541], [2.257, 0.732, 8.388], [4.253, 6.663, 10.383], [9.197, 8.918, 9.933], [7.51, 6.721, 7.657], [4.508, 1.939, 7.791], [8.569, 0.456, 6.268], [1.181, 7.084, 11.883], [1.516, 7.798, 10.517], [5.689, 4.797, 7.184], [5.376, 5.55, 14.023], [2.621, 10.382, 5.874], [6.006, 6.187, 7.956], [9.541, 4.578, 6.278], [8.461, 1.982, 6.784], [5.836, 8.446, 14.635], [5.472, 6.1, 9.483], [2.383, 9.19, 10.712], [9.264, 9.726, 7.058], [3.778, 4.827, 17.911], [7.299, 7.996, 13.964], [1.624, 3.633, 6.884], [2.95, 4.672, 13.783], [1.217, 1.499, 13.207], [5.227, 0.574, 5.622], [6.821, 7.45, 12.526], [0.638, 4.596, 6.019], [10.411, 1.96, 12.372], [5.017, 7.252, 7.235], [0.13, 8.094, 9.674], [3.87, 9.655, 11.073], [9.304, 4.631, 7.912], [4.519, 5.859, 5.086], [5.155, 7.275, 5.609], [0.322, 10.137, 7.103], [6.685, 10.014, 11.691], [4.942, 8.252, 10.778], [6.736, 7.377, 5.225], [10.139, 4.573, 12.865], [4.384, 8.617, 5.187], [4.37, 9.854, 7.733], [6.248, 0.962, 14.257], [9.724, 3.548, 10.379], [9.557, 3.375, 12.005], [8.979, 3.137, 5.762], [8.44, 9.147, 13.992], [10.008, 3.449, 8.797], [4.163, 5.763, 11.698], [8.07, 2.882, 12.462], [3.853, 3.229, 22.118], [1.882, 6.978, 19.58], [9.096, 1.818, 21.632], [3.855, 1.857, 23.592], [2.106, 4.347, 21.816], [3.545, 3.302, 17.468], [0.354, 3.232, 22.113], [5.097, 3.361, 12.534], [7.239, 9.612, 18.325], [7.806, 4.648, 15.98], [5.601, 1.818, 21.632], [3.851, 7.116, 23.563], [1.954, 8.284, 18.057], [1.026, 2.671, 17.433], [2.549, 0.27, 18.587], [2.108, 9.604, 21.804], [5.818, 6.814, 19.546], [0.2, 5.811, 19.563], [7.353, 4.677, 23.636], [0.353, 3.183, 19.969], [3.85, 4.674, 23.638], [0.356, 8.487, 22.084], [5.601, 5.825, 23.202], [9.102, 4.344, 21.821], [9.081, 3.672, 18.013], [3.859, 9.913, 23.622], [9.106, 0.562, 23.21], [0.377, 4.724, 17.712], [5.601, 4.345, 21.826], [0.355, 4.677, 23.631], [7.356, 8.483, 22.088], [10.249, 1.551, 16.189], [0.352, 7.117, 23.556], [5.599, 7.072, 21.61], [3.836, 7.972, 19.88], [9.08, 2.021, 19.527], [5.61, 9.601, 21.807], [2.106, 7.076, 21.606], [1.092, 10.407, 13.501], [7.477, 5.774, 18.625], [7.35, 1.859, 23.593], [0.358, 9.914, 23.622], [0.355, 1.858, 23.583], [0.491, 9.856, 18.452], [3.857, 8.484, 22.086], [7.35, 7.117, 23.564], [4.468, 6.965, 15.123], [3.68, 2.84, 20.041], [3.893, 8.754, 16.263], [6.404, 3.38, 17.649], [9.097, 7.073, 21.606], [7.36, 9.914, 23.627], [7.479, 3.135, 20.085], [9.427, 0.818, 17.852], [3.632, 0.342, 14.944], [2.105, 5.825, 23.194], [9.765, 6.446, 17.305], [7.351, 3.231, 22.119], [0.37, 0.691, 19.855], [9.156, 7.009, 19.24], [9.103, 5.825, 23.197], [4.079, 5.716, 16.593], [9.168, 8.737, 18.064], [5.608, 0.563, 23.211], [2.109, 1.82, 21.63], [5.534, 10.228, 15.639], [9.106, 9.602, 21.805], [2.109, 0.563, 23.208], [0.317, 8.322, 19.952], [1.955, 2.063, 19.424], [3.802, 9.219, 18.18], [4.768, 5.244, 19.102], [2.909, 7.554, 14.179], [2.595, 1.988, 12.589], [7.426, 9.638, 16.37], [8.42, 0.509, 12.694], [2.075, 9.325, 14.842], [4.429, 1.505, 13.256], [7.432, 0.647, 19.481], [0.45, 7.897, 14.976], [8.787, 1.85, 15.007], [7.451, 8.132, 19.937], [5.33, 10.668, 17.724], [7.954, 6.975, 15.03], [9.263, 8.154, 15.927], [5.654, 2.141, 19.218], [2.783, 6.929, 9.77], [2.301, 5.313, 18.48], [1.029, 6.007, 13.71], [2.709, 3.386, 15.535], [7.022, 3.299, 14.486], [0.647, 10.168, 16.329], [4.493, 2.822, 14.933], [5.676, 8.176, 18.139]]}, "run_times": ["melt and quench of 2 cells with the learned potential PET-MAD, 64 runs (166 atoms): 2,068 to 4,930 s each on 4 vCPUs (AMD EPYC, Intel Xeon).", "r²SCAN relaxation in VASP, 128 runs (166 atoms): 1,004 to 11,550 s each on 16 vCPUs (AMD EPYC, Intel Xeon).", "HSE06 single point in VASP, 4 runs (166 atoms): 1,607 to 2,056 s each on 16 vCPUs (AMD EPYC, Intel Xeon)."]}